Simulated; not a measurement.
{"formula": "BaAg2P4", "space_group": "Fddd", "property": "electric field gradients and quadrupole couplings", "method": {"name": "r²SCAN", "program": "dft", "known_error": "In our tests on 74 crystals, 83 quadrupole couplings of various elements lay typically 10% from the measured ones, and within 25% four times in five, though small ones can be far off."}, "notes": ["The gradients are for atoms at rest. Vzz is the tensor's principal value of largest size. A coupling is the size of eQVzz/h, for the isotope's tabulated quadrupole moment Q (Stone, IAEA, INDC(NDS)-0833, 2021)."], "caution": "Some of these results are doubtful; see the notes after them.", "structure": {"origin_choice": 2, "cell": {"a": 5.645, "b": 10.609, "c": 20.48}, "sites": [["Ba", "8a", 0.125, 0.125, 0.125], ["Ag", "16g", 0.125, 0.125, 0.5015], ["P", "32h", 0.0437, 0.3153, 0.5772]], "relaxed_in": "r²SCAN", "starting_structure": "a calculated one, made by putting other elements into a structure from the Materials Project or the Crystallography Open Database and relaxing it with the learned potential PET-OMat"}, "values": {"sites": {"Ba": {"Vzz_1e21_V_per_m2": 12.0, "asymmetry": 0.22, "Vzz_axis": "along c", "isotope": "137Ba", "quadrupole_coupling_size_MHz": 68.7, "highest_NQR_line_MHz": 34.6}, "Ag": {"Vzz_1e21_V_per_m2": 2.75, "asymmetry": 0.75}, "P": {"Vzz_1e21_V_per_m2": -10.4, "asymmetry": 0.61}}}, "ground_state": {"method": "r²SCAN", "program": "dft", "energy_above_hull_meV_per_atom": 34, "magnetic_order": "none"}, "notes_on_the_results": {"notes": ["At Ag and P, a coarser mesh of k-points may change the gradient by up to a quarter, or by 0.04 × 10²¹ V/m² where it is small."]}, "run_times": {"this_property": ["r²SCAN single point with electric field gradients, 2 runs (14 atoms): 12 s (320 k-points) and 16 s (675 k-points) on 16 vCPUs (AMD EPYC)."]}}